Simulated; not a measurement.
{"formula": "Y2NiGeO6", "space_group": "P2_1/c", "property": "relaxed structure and formation energy", "method": {"name": "r²SCAN+U (U = 2.4 eV on Ni)", "program": "dft", "known_error": "On oxides and halides with a U in our tests, it missed measured formation enthalpies by 0.03 eV per atom and volumes by 1% on average. Its competing phases and elements may have used any of our builds. Put on one zero, their energies agreed within 0.13 meV per atom in nine of ten, but about one magnetic run in fifty ended in another state."}, "notes": ["A learned potential took the relaxation's first steps, and DFT finished it. No distortion of lower symmetry was looked for, except any that an order of spins or orbitals brings, so the crystal may be unstable against one.", "The hull is built from a list of measured and predicted phases of these elements, in the same method. Most of those were relaxed by a learned potential and then loosely by DFT, which in a few left the potential's cell as it was.", "The energies of the metals with a U, and of O₂, F₂ and Cl₂, each have a shift that is fitted to measured formation enthalpies.", "A label such as O1 counts that element's sites, in the structure's order.", "Our list of phases has no other structure of this formula, so none was compared.", "Its gap is called direct or indirect in the zone of the magnetic cell, which is twice as large as the crystal's primitive cell and folds its bands.", "In our tests on oxides of divalent Mn or Ni, the gap in r²SCAN with a U was mostly too narrow, by up to 1.8 eV.", "r²SCAN+U can choose the wrong magnetic order, or give one to a crystal that really has none."], "structure": {"cell": {"a": 5.244, "b": 5.552, "c": 9.119, "beta": 124.53}, "sites": [["Y", "4e", 0.2302, 0.0696, 0.7492], ["Ni", "2a", 0, 0, 0], ["Ge", "2d", 0.5, 0, 0.5], ["O", "4e", 0.1539, 0.1842, 0.4486], ["O", "4e", 0.262, 0.7097, 0.4423], ["O", "4e", 0.3683, 0.0366, 0.2607]], "relaxed_in": "r²SCAN+U (U = 2.4 eV on Ni)", "before_relaxation": {"source": "a calculated one from the Open Quantum Materials Database", "space_group": "P2_1/c", "cell": {"a": 5.239, "b": 5.549, "c": 9.116, "beta": 124.55}, "sites": [["Y", "4e", 0.2306, 0.0698, 0.7496], ["Ni", "2a", 0, 0, 0], ["Ge", "2d", 0.5, 0, 0.5], ["O", "4e", 0.1517, 0.1857, 0.4488], ["O", "4e", 0.2618, 0.707, 0.4441], ["O", "4e", 0.3644, 0.0337, 0.2585]]}}, "values": {"formation_energy_eV_per_atom": -2.861, "energy_above_hull_meV_per_atom": 0, "band_gap_eV": 3.83, "gap_is_direct": false, "least_direct_gap_eV": 3.85, "density_g_per_cm3": 6.15, "volume_Å3_per_atom": 10.94, "magnetic_order": "antiferromagnetic", "kind_of_order_is_decided_in_this_method": true, "net_moment_μB_per_formula_unit": 0.0, "dimensions_of_bonding": 3, "is_polar": false, "nearest_neighbours_Å": {"Ge–O": 1.89, "Ni–O": 2.05, "Y–O": 2.24}, "neighbours": {"Y": "8 O at 2.24 to 2.67 Å [1 more O at 3.14 Å]", "Ni": "6 O (2 at 2.05, 2 at 2.08 and 2 at 2.09 Å) [NiO₆ octahedron, angles 87 to 93°]", "Ge": "6 O (2 at 1.89, 2 at 1.90 and 2 at 1.92 Å) [GeO₆ octahedron]", "O1": "1 Ge at 1.90 Å, 1 Ni at 2.09 Å and 3 Y (1 at 2.28, 1 at 2.48 and 1 at 2.61 Å)", "O2": "1 Ge at 1.92 Å, 1 Ni at 2.08 Å and 3 Y (1 at 2.28, 1 at 2.47 and 1 at 2.67 Å)", "O3": "1 Ge at 1.89 Å, 1 Ni at 2.05 Å and 2 Y at 2.24 and 2.29 Å"}, "shortest_distances_of_other_pairs_Å": {"Y–Ni": 3.04, "Y–Ge": 3.05, "Y–Y": 3.68, "Ni–Ge": 3.76}, "lowest_mixture_of_other_formulas": [{"formula": "Y2GeO5", "space_group": "C2/c", "share_of_atoms": 0.8, "formation_energy_eV_per_atom": -3.268, "structure_is_from": "the Materials Project"}, {"formula": "NiO", "space_group": "Fm-3m", "share_of_atoms": 0.2, "formation_energy_eV_per_atom": -1.234, "structure_is_from": "the Materials Project"}], "energy_above_that_mixture_meV_per_atom": 0}, "notes_on_the_results": {"notes": ["Through its 8 O, Y shares faces with 1 Ni and 1 Ge, edges with 4 Y, 2 Ni and 2 Ge, and corners with 6 Y, 1 Ni and 1 Ge. Through its 6 O, Ni shares faces with 2 Y, edges with 4 Y, and corners with 2 Y and 6 Ge. Through its 6 O, Ge shares faces with 2 Y, edges with 4 Y, and corners with 2 Y and 6 Ni.", "The formation energy is relative to hcp Y (ferromagnetic in r²SCAN, unlike the real metal; the moments lower that metal by about 40 meV per Y atom), Ni's fitted energy, diamond Ge and O₂'s fitted energy.", "Occupations of the d shells' natural orbitals, out of 1 for each spin, with U = 2.4 eV on Ni: Ni, majority 1.00 × 2, 0.99 × 3 and minority 1.00, 0.99 × 2, 0.15, 0.14."]}, "run_times": {"relaxation_and_ground_state": ["The learned potential PET-OMat, first guess at the structure, which DFT may not use (20 atoms): 10 s on 4 vCPUs (AMD EPYC).", "r²SCAN+U single point, 5 runs (20 atoms, 48 k-points): from 31 s to 57 s (both of those: spin-polarised, light settings) on 4 vCPUs, summing to 3.8 min.", "r²SCAN+U single point, 10 runs (spin-polarised): from 12 s (20 atoms, 48 k-points, light settings) to 69 s (40 atoms, 96 k-points) on 16 vCPUs (AMD EPYC), summing to 3.6 min.", "r²SCAN+U relaxation (20 atoms, 48 k-points, spin-polarised, 5 steps): 16 s on 16 vCPUs (AMD EPYC).", "r²SCAN+U single point with band energies, 2 runs (40 atoms, 96 k-points, spin-polarised): 62 s (bands at 68 k-points) and 68 s (bands at 14 k-points) on 16 vCPUs (AMD EPYC).", "Together these used 1.9 vCPU-hours."]}}